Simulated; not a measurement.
{"formula": "Hf3Zn3N", "space_group": "Fd-3m", "property": "shifts of the vibrations at Γ with pressure", "method": {"name": "harmonic modes at Γ, from force constants by perturbation theory in r²SCAN, in cells with 2% less and more volume, with the shape and atoms relaxed", "program": "The DFT code, with our own scripts for the modes and their slopes", "known_error": "In our only test on a metal, Sb, the slope was nearly twice the measured one, while in 14 insulators without moments, half of 62 measured slopes, all under 10 cm⁻¹ per GPa, were met within 0.4."}, "notes": ["A Grüneisen parameter is −d ln ν/d ln V, and a slope is that times the frequency over the bulk modulus, both at zero pressure and 0 K.", "In our tests, two codes' Grüneisen parameters differed by up to 0.15 for lines above 170 cm⁻¹, and mostly by up to 0.4 for those from 90 to 150, and none under 90 was compared. For a line near 90 cm⁻¹ that pressure softens fast, they were −5.9 and −4.4.", "In our tests on 20 non-magnetic metals in r²SCAN, 1.5 times the k-points along each axis changed the highest line's Grüneisen parameter by 3% or less in 18, and by 10 and 14% in the other two.", "The k-points can move a metal's low modes far: in our tests a denser mesh raised one by half in one metal, and made a large imaginary one real in another.", "The values leave out spin–orbit coupling."], "caution": "Some of these results are doubtful; see the notes after them.", "structure": {"origin_choice": 2, "cell": {"a": 11.941}, "sites": [["Hf", "48f", 0.4385, 0.125, 0.125], ["Zn", "16c", 0, 0, 0], ["Zn", "32e", 0.2065, 0.2065, 0.2065], ["N", "16d", 0.5, 0.5, 0.5]], "relaxed_in": "r²SCAN", "starting_structure": "a calculated one from the Materials Project"}, "values": {"highest_mode_slope_cm-1_per_GPa": 5.4, "highest_mode_gruneisen_parameter": 1.42, "least_gruneisen_parameter_of_modes_from_50_cm-1": 1.0, "modes": [{"frequency_cm-1": 82, "symmetry": "Eg", "allowed_in": "Raman", "gruneisen_parameter": 2.1, "slope_cm-1_per_GPa": 1.1, "kinetic_energy_and_motion": "Hf 99%"}, {"frequency_cm-1": 86, "symmetry": "Eu", "allowed_in": "neither Raman nor infrared", "gruneisen_parameter": 1.1, "slope_cm-1_per_GPa": 0.6, "kinetic_energy_and_motion": "Hf 91%"}, {"frequency_cm-1": 100, "symmetry": "T2u", "allowed_in": "neither Raman nor infrared", "gruneisen_parameter": 2.2, "slope_cm-1_per_GPa": 1.5, "kinetic_energy_and_motion": "Hf 52%, Zn 47%"}, {"frequency_cm-1": 103, "symmetry": "T2g", "allowed_in": "Raman", "gruneisen_parameter": 1.7, "slope_cm-1_per_GPa": 1.2, "kinetic_energy_and_motion": "Hf 95%"}, {"frequency_cm-1": 108, "symmetry": "T1u", "allowed_in": "infrared", "gruneisen_parameter": 1.5, "slope_cm-1_per_GPa": 1.1, "kinetic_energy_and_motion": "Hf 59%, Zn 41%"}, {"frequency_cm-1": 110, "symmetry": "T1g", "allowed_in": "neither Raman nor infrared", "gruneisen_parameter": 2.7, "slope_cm-1_per_GPa": 1.9, "kinetic_energy_and_motion": "Hf 95%"}, {"frequency_cm-1": 113, "symmetry": "Eu", "allowed_in": "neither Raman nor infrared", "gruneisen_parameter": 2.3, "slope_cm-1_per_GPa": 1.8, "kinetic_energy_and_motion": "Zn 94%"}, {"frequency_cm-1": 115, "symmetry": "T1g", "allowed_in": "neither Raman nor infrared", "gruneisen_parameter": 1.3, "slope_cm-1_per_GPa": 1.0, "kinetic_energy_and_motion": "Hf 83%, Zn 17%"}, {"frequency_cm-1": 116, "symmetry": "T2u", "allowed_in": "neither Raman nor infrared", "gruneisen_parameter": 1.4, "slope_cm-1_per_GPa": 1.1, "kinetic_energy_and_motion": "Zn 53%, Hf 46%"}, {"frequency_cm-1": 123, "symmetry": "T2g", "allowed_in": "Raman", "gruneisen_parameter": 1.3, "slope_cm-1_per_GPa": 1.1, "kinetic_energy_and_motion": "Hf 69%, Zn 31%"}, {"frequency_cm-1": 124, "symmetry": "T1u", "allowed_in": "infrared", "gruneisen_parameter": 1.5, "slope_cm-1_per_GPa": 1.2, "kinetic_energy_and_motion": "Zn 62%, Hf 38%"}, {"frequency_cm-1": 132, "symmetry": "T1u", "allowed_in": "infrared", "gruneisen_parameter": 1.3, "slope_cm-1_per_GPa": 1.1, "kinetic_energy_and_motion": "Hf 68%, Zn 31%"}, {"frequency_cm-1": 143, "symmetry": "A2u", "allowed_in": "neither Raman nor infrared", "gruneisen_parameter": 1.0, "slope_cm-1_per_GPa": 0.9, "kinetic_energy_and_motion": "Hf 99%"}, {"frequency_cm-1": 147, "symmetry": "T2u", "allowed_in": "neither Raman nor infrared", "gruneisen_parameter": 1.4, "slope_cm-1_per_GPa": 1.3, "kinetic_energy_and_motion": "Hf 95%"}, {"frequency_cm-1": 149, "symmetry": "A1g", "allowed_in": "Raman", "gruneisen_parameter": 1.8, "slope_cm-1_per_GPa": 1.8, "kinetic_energy_and_motion": "Hf 100%"}, {"frequency_cm-1": 153, "symmetry": "T1u", "allowed_in": "infrared", "gruneisen_parameter": 2.1, "slope_cm-1_per_GPa": 2.1, "kinetic_energy_and_motion": "Zn 52%, Hf 47%"}, {"frequency_cm-1": 161, "symmetry": "A2u", "allowed_in": "neither Raman nor infrared", "gruneisen_parameter": 2.2, "slope_cm-1_per_GPa": 2.3, "kinetic_energy_and_motion": "Zn 99%"}, {"frequency_cm-1": 162, "symmetry": "T1g", "allowed_in": "neither Raman nor infrared", "gruneisen_parameter": 1.9, "slope_cm-1_per_GPa": 2.1, "kinetic_energy_and_motion": "Zn 78%, Hf 22%"}, {"frequency_cm-1": 165, "symmetry": "Eg", "allowed_in": "Raman", "gruneisen_parameter": 2.3, "slope_cm-1_per_GPa": 2.5, "kinetic_energy_and_motion": "Zn 99%"}, {"frequency_cm-1": 171, "symmetry": "T2g", "allowed_in": "Raman", "gruneisen_parameter": 1.74, "slope_cm-1_per_GPa": 2.0, "kinetic_energy_and_motion": "Hf 56%, Zn 44%"}, {"frequency_cm-1": 173, "symmetry": "T1u", "allowed_in": "infrared", "gruneisen_parameter": 1.7, "slope_cm-1_per_GPa": 2.0, "kinetic_energy_and_motion": "Zn 88%"}, {"frequency_cm-1": 178, "symmetry": "T2g", "allowed_in": "Raman", "gruneisen_parameter": 2.09, "slope_cm-1_per_GPa": 2.5, "kinetic_energy_and_motion": "Zn 99%"}, {"frequency_cm-1": 182, "symmetry": "T2u", "allowed_in": "neither Raman nor infrared", "gruneisen_parameter": 2.27, "slope_cm-1_per_GPa": 2.8, "kinetic_energy_and_motion": "Zn 97%"}, {"frequency_cm-1": 183, "symmetry": "T2g", "allowed_in": "Raman", "gruneisen_parameter": 1.81, "slope_cm-1_per_GPa": 2.2, "kinetic_energy_and_motion": "Hf 79%, Zn 21%"}, {"frequency_cm-1": 194, "symmetry": "A1g", "allowed_in": "Raman", "gruneisen_parameter": 2.25, "slope_cm-1_per_GPa": 2.9, "kinetic_energy_and_motion": "Zn 100%"}, {"frequency_cm-1": 197, "symmetry": "Eu", "allowed_in": "neither Raman nor infrared", "gruneisen_parameter": 2.23, "slope_cm-1_per_GPa": 2.9, "kinetic_energy_and_motion": "Zn 97%"}, {"frequency_cm-1": 229, "symmetry": "T1u", "allowed_in": "infrared", "gruneisen_parameter": 2.13, "slope_cm-1_per_GPa": 3.3, "kinetic_energy_and_motion": "Zn 100%"}, {"frequency_cm-1": 230, "symmetry": "A2u", "allowed_in": "neither Raman nor infrared", "gruneisen_parameter": 2.0, "slope_cm-1_per_GPa": 3.1, "kinetic_energy_and_motion": "Zn 100%"}, {"frequency_cm-1": 467, "symmetry": "T2u", "allowed_in": "neither Raman nor infrared", "gruneisen_parameter": 1.85, "slope_cm-1_per_GPa": 5.8, "kinetic_energy_and_motion": "N 95%; stretches Hf–N"}, {"frequency_cm-1": 491, "symmetry": "T1u", "allowed_in": "infrared", "gruneisen_parameter": 1.54, "slope_cm-1_per_GPa": 5.1, "kinetic_energy_and_motion": "N 99%; stretches Hf–N"}, {"frequency_cm-1": 511, "symmetry": "T1u", "allowed_in": "infrared", "gruneisen_parameter": 1.66, "slope_cm-1_per_GPa": 5.6, "kinetic_energy_and_motion": "N 97%; stretches Hf–N"}, {"frequency_cm-1": 525, "symmetry": "Eu", "allowed_in": "neither Raman nor infrared", "gruneisen_parameter": 1.64, "slope_cm-1_per_GPa": 5.7, "kinetic_energy_and_motion": "N 99%; stretches Hf–N"}, {"frequency_cm-1": 566, "symmetry": "A2u", "allowed_in": "neither Raman nor infrared", "gruneisen_parameter": 1.42, "slope_cm-1_per_GPa": 5.4, "kinetic_energy_and_motion": "N 100%; stretches Hf–N"}], "bulk_modulus_GPa": 150}, "ground_state": {"method": "r²SCAN", "program": "dft", "energy_above_hull_meV_per_atom": 0, "magnetic_order": "none"}, "notes_on_the_results": {"notes": ["If it's really a metal, free electrons largely hide the infrared lines.", "A separate calculation of its harmonic spectrum, by frozen waves, found no imaginary mode at its own wavevectors."]}, "run_times": {"this_property": ["r²SCAN relaxation in a fixed cell, 3 runs (28 atoms, 6×6×6 k-mesh): from 35 s (3 steps) to 39 s (4 steps) on 16 vCPUs (AMD EPYC), summing to 1.9 min.", "r²SCAN DFPT Γ-point phonons with their ground state (28 atoms, 6×6×6 k-mesh): 2.9 h on 16 vCPUs (AMD EPYC).", "r²SCAN DFPT Γ-point phonons with their ground state, 2 runs (28 atoms, 6×6×6 k-mesh): 42 to 47 min each on 32 vCPUs (AMD EPYC).", "Together these used 94 vCPU-hours."]}}